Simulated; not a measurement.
{"conductor": "W (bcc)", "boundary": "Σ5 (310)[001] symmetric tilt boundary", "disorientation_deg": 36.9, "guest": "Mg", "series": ["The resistance that guests add to the Σ5 (310)[001] symmetric tilt boundary of W (bcc)", "The resistance that Mg adds to conductors' grain boundaries"], "method": "Landauer transmission at zero bias between two semi-infinite perfect crystals, from plane-wave PAW DFT in our DFT code, in r²SCAN, PBEsol, LAK (the meta-GGA of Lebeda, Aschebrock and Kümmel) and PBEsol+SOC (with spin–orbit coupling), all on one structure. The junction's potential comes from a slab of 49 atoms, with about 15 Å or more of each crystal, k-points that span 38 Å or more, a Gaussian smearing of 0.1 eV and no search for lower electronic states. Each crystal's potential comes from a bulk run of its own. The plane waves fade out smoothly around 330 eV in r²SCAN, 330 eV in PBEsol, 570 eV in LAK and 330 eV in PBEsol+SOC. The conductance per area, G, is averaged over the electrons' energies at 300 K, with the atoms at rest, and is summed over 2,172 inequivalent k-points in r²SCAN, which the program refined. With G₁ and G₂ the perfect crystals' ballistic conductances, the specific resistance is 1/G − (1/G₁ + 1/G₂)/2, a formula that takes the arriving electrons' directions to be randomised. 1 fΩ m² is 10⁻¹⁵ Ω m². Those sizes and methods are of the cell with 6.3 guests per nm². The clean boundary has the same cutoffs, in its own repeat.", "structure_found_by": "The clean boundary is flat, ordered and at 0 K. 2,115 trials on interatomic potentials, ranked by the learned potential PET-MAD, proposed its forms. r²SCAN relaxed the best in a periodic bicrystal, whose boundaries are about 13 Å apart, and this is the lowest that ended soundly, or the simplest that ties with it. It was then set between two perfect crystals at r²SCAN's lattice, which were held at the offset of that bicrystal's grains, and r²SCAN relaxed the 19 Å between them again, in a slab with about 7 Å or more of each. At 1.26 guests per nm², a learned potential proposed the guest's sites, r²SCAN relaxed 4 of them, and the lowest sound one was taken. Each denser cell starts from that site in a smaller repeat, with no new search, so it needn't be the lowest form at its coverage, and whether it would form wasn't calculated. Every cell was relaxed as a bicrystal with guests at one of its two boundaries, whose grains could part and slide, and then between perfect crystals as the clean one was. The guests are an ordered array, and not a random one. The dilute guest had no moment over 0.1 μB, so no cell has spin.", "tests": "On 15 ordered grain boundaries in 11 conductors, 25 Å of each crystal in the slab changed the resistance by at most 0.5%. Relaxing a region about 10 Å thicker around each of those boundaries changed its resistance by at most 2%. As a second code, SIESTA with TBtrans repeated 200 of our smaller ordered boundaries in PBEsol, on the same structures and by the same formula. Of those, 95 had a guest, and 183 were drawn at random. It gave no result on 2 more. Our DFT code's whole resistance differed from SIESTA's by a median 1.3%, and by at most 20%. In seven null tests, in which the guest was the host's own atom in a shaken supercell, the resistance came within 1.5% of the clean boundary's, and our margin for a real change is twice that. Without the refined run, what the guests add in the main method moved by a median 0.2% of the clean boundary's resistance, and by at most 3%, in 51 cells of 19 cases. A null test at copper's coherent twin was then 3.6% off, so without that run the margin is 7% at a boundary that reflects under a tenth.", "lab_check": "We found no usable measurement of what a known amount of an impurity adds to a boundary's resistance. On elemental metals' clean boundaries this method missed its lab check, as in earlier studies, since real polycrystals resisted up to several times as much.", "the_dilute_site": {"about": "In r²SCAN, PBEsol and RPBE, on r²SCAN's structures, scaled to each method's lattice, at a fixed length and at 0 K. A negative energy favours the boundary over the guest's lowest site in the bulk. In 20 tests, twice the area moved such an energy by about 0.04 eV on average (3 to 6% of the mean size), and by 0.2 eV at most. The lab check above isn't of these energies.", "sort": "in place of W", "distance_from_the_boundary's_plane_A": 1.21, "segregation_energy_eV": {"r²SCAN": -0.29, "PBEsol": -0.23, "RPBE": -0.23}}, "by_coverage": [{"guests_per_nm2": 1.26, "guests'_spacing_along_their_rows_and_between_those_A": [9.4, 8.5], "doubts": ["Some of these results are doubtful; see the notes after them."], "results": {"r²SCAN": {"specific_resistance_fOhm_m2": 1.36, "conductance_per_fOhm_m2": 0.399, "perfect_crystal's_ballistic_conductance_per_fOhm_m2": 0.87, "percent_of_channels_reflected": 54.1, "program's_estimate_of_the_k_sum's_error_in_the_conductance_percent": 0.7}, "PBEsol": {"specific_resistance_fOhm_m2": 1.23, "conductance_per_fOhm_m2": 0.4392, "perfect_crystal's_ballistic_conductance_per_fOhm_m2": 0.952, "percent_of_channels_reflected": 53.8, "program's_estimate_of_the_k_sum's_error_in_the_conductance_percent": 0.7}, "LAK": {"specific_resistance_fOhm_m2": 1.6, "conductance_per_fOhm_m2": 0.3442, "perfect_crystal's_ballistic_conductance_per_fOhm_m2": 0.765, "percent_of_channels_reflected": 55.0, "program's_estimate_of_the_k_sum's_error_in_the_conductance_percent": 0.8}, "PBEsol+SOC": {"specific_resistance_fOhm_m2": 1.49, "conductance_per_fOhm_m2": 0.3658, "perfect_crystal's_ballistic_conductance_per_fOhm_m2": 0.807, "percent_of_channels_reflected": 54.6, "program's_estimate_of_the_k_sum's_error_in_the_conductance_percent": 0.9}}, "clean_boundary's_specific_resistance_fOhm_m2": {"r²SCAN": 1.13, "PBEsol": 1.03, "LAK": 1.28, "PBEsol+SOC": 1.24}, "added_resistance_fOhm_m2": {"r²SCAN": 0.22, "PBEsol": 0.2, "LAK": 0.31, "PBEsol+SOC": 0.25}, "added_as_percent_of_the_clean": {"r²SCAN": 20, "PBEsol": 19, "LAK": 24, "PBEsol+SOC": 20}, "agreement": "All 4 methods with a value have it raise the resistance, by 19% to 24%.", "in_r²SCAN": {"guest's_neighbours_within_1.25_times_its_shortest_bonds_A": {"W": [2.61, 2.71, 2.73, 2.77, 2.79, 2.79, 3.09, 3.1, 3.12, 3.14, 3.17, 3.23]}, "widening_over_the_clean_boundary_A": 0.01, "grains'_slide_from_the_start_A": 0.02, "largest_change_in_a_distance_under_3.5_A_from_the_start_A": 0.02, "guest's_Bader_charge_e": 1.56}, "notes_on_the_results": {"doubts": ["In r²SCAN and PBEsol and LAK and PBEsol+SOC this cell or the clean one lacks the second, refined self-consistent run, so their difference is less sure."]}}, {"guests_per_nm2": 3.15, "guests'_spacing_along_their_rows_and_between_those_A": [5.3, 6.0], "doubts": ["Some of these results are doubtful; see the notes after them."], "results": {"r²SCAN": {"specific_resistance_fOhm_m2": 1.66, "conductance_per_fOhm_m2": 0.3565, "perfect_crystal's_ballistic_conductance_per_fOhm_m2": 0.871, "percent_of_channels_reflected": 59.1, "program's_estimate_of_the_k_sum's_error_in_the_conductance_percent": 0.8}, "PBEsol": {"specific_resistance_fOhm_m2": 1.51, "conductance_per_fOhm_m2": 0.39, "perfect_crystal's_ballistic_conductance_per_fOhm_m2": 0.952, "percent_of_channels_reflected": 59.1, "program's_estimate_of_the_k_sum's_error_in_the_conductance_percent": 0.8}, "LAK": {"specific_resistance_fOhm_m2": 2.07, "conductance_per_fOhm_m2": 0.2967, "perfect_crystal's_ballistic_conductance_per_fOhm_m2": 0.766, "percent_of_channels_reflected": 61.3, "program's_estimate_of_the_k_sum's_error_in_the_conductance_percent": 0.8}, "PBEsol+SOC": {"specific_resistance_fOhm_m2": 1.83, "conductance_per_fOhm_m2": 0.3259, "perfect_crystal's_ballistic_conductance_per_fOhm_m2": 0.807, "percent_of_channels_reflected": 59.6, "program's_estimate_of_the_k_sum's_error_in_the_conductance_percent": 0.9}}, "clean_boundary's_specific_resistance_fOhm_m2": {"r²SCAN": 1.13, "PBEsol": 1.03, "LAK": 1.28, "PBEsol+SOC": 1.24}, "added_resistance_fOhm_m2": {"r²SCAN": 0.52, "PBEsol": 0.49, "LAK": 0.78, "PBEsol+SOC": 0.59}, "added_as_percent_of_the_clean": {"r²SCAN": 46, "PBEsol": 47, "LAK": 61, "PBEsol+SOC": 48}, "agreement": "All 4 methods with a value have it raise the resistance, by 46% to 61%.", "in_r²SCAN": {"guest's_neighbours_within_1.25_times_its_shortest_bonds_A": {"W": [2.61, 2.71, 2.74, 2.8, 2.8, 2.81, 3.1, 3.11, 3.12, 3.16, 3.17, 3.18]}, "widening_over_the_clean_boundary_A": 0.03, "grains'_slide_from_the_start_A": 0.12, "largest_change_in_a_distance_under_3.5_A_from_the_start_A": 0.12, "guest's_Bader_charge_e": 1.56}, "notes_on_the_results": {"doubts": ["In r²SCAN and PBEsol and LAK and PBEsol+SOC this cell or the clean one lacks the second, refined self-consistent run, so their difference is less sure."]}}, {"guests_per_nm2": 6.3, "guests'_spacing_along_their_rows_and_between_those_A": [3.2, 5.0], "doubts": ["Some of these results are doubtful; see the notes after them."], "results": {"r²SCAN": {"specific_resistance_fOhm_m2": 2.57, "conductance_per_fOhm_m2": 0.2693, "perfect_crystal's_ballistic_conductance_per_fOhm_m2": 0.871, "percent_of_channels_reflected": 69.1, "program's_estimate_of_the_k_sum's_error_in_the_conductance_percent": 0.7}, "PBEsol": {"specific_resistance_fOhm_m2": 2.28, "conductance_per_fOhm_m2": 0.2998, "perfect_crystal's_ballistic_conductance_per_fOhm_m2": 0.951, "percent_of_channels_reflected": 68.5, "program's_estimate_of_the_k_sum's_error_in_the_conductance_percent": 0.7}, "LAK": {"specific_resistance_fOhm_m2": 3.03, "conductance_per_fOhm_m2": 0.2306, "perfect_crystal's_ballistic_conductance_per_fOhm_m2": 0.766, "percent_of_channels_reflected": 69.9, "program's_estimate_of_the_k_sum's_error_in_the_conductance_percent": 0.8}, "PBEsol+SOC": {"specific_resistance_fOhm_m2": 2.65, "conductance_per_fOhm_m2": 0.2569, "perfect_crystal's_ballistic_conductance_per_fOhm_m2": 0.807, "percent_of_channels_reflected": 68.2, "program's_estimate_of_the_k_sum's_error_in_the_conductance_percent": 0.8}}, "clean_boundary's_specific_resistance_fOhm_m2": {"r²SCAN": 1.13, "PBEsol": 1.03, "LAK": 1.28, "PBEsol+SOC": 1.24}, "added_resistance_fOhm_m2": {"r²SCAN": 1.43, "PBEsol": 1.26, "LAK": 1.75, "PBEsol+SOC": 1.41}, "added_as_percent_of_the_clean": {"r²SCAN": 126, "PBEsol": 122, "LAK": 136, "PBEsol+SOC": 114}, "agreement": "All 4 methods with a value have it raise the resistance, by 114% to 136%.", "in_r²SCAN": {"guest's_neighbours_within_1.25_times_its_shortest_bonds_A": {"W": [2.8, 2.81, 2.82, 2.82, 3.06, 3.06, 3.12, 3.13, 3.14, 3.15, 3.38, 3.39], "Mg": [3.17, 3.17]}, "widening_over_the_clean_boundary_A": 0.12, "grains'_slide_from_the_start_A": 1.12, "largest_change_in_a_distance_under_3.5_A_from_the_start_A": 1.11, "guest's_Bader_charge_e": 1.55}, "notes_on_the_results": {"doubts": ["From its start at the searched site the grains slid by 1.1 Å, and neighbours' distances changed by up to 1.1 Å. So the boundary has changed its form, and the added resistance includes that.", "In r²SCAN and PBEsol and LAK and PBEsol+SOC this cell or the clean one lacks the second, refined self-consistent run, so their difference is less sure."]}}], "the_boundary": {"about": "In r²SCAN, for the clean boundary in the periodic bicrystal. A bond joins atoms within 3.83 Å. An atom is disturbed if its neighbours lie, as a root mean square, over a tenth of the shortest bond from their places in either grain.", "lattice_constants_A": [3.169, 3.169, 3.169], "energy_J_m2": 2.387, "excess_volume_A3_per_A2": 0.31, "repeat's_area_A2": 15.9, "the_boundary's_plane_is": "no mirror or glide plane", "disturbed_atoms_per_nm2": 31.5, "net_bonds_missing_per_nm2": 12.6, "shortest_distances_A": {"bicrystal": {"W–W": 2.57}, "bulk": {"W–W": 2.74}}}, "structure_at_6.3_guests_per_nm2": {"guest's_place_among_the_atoms_between_counted_from_0": 8, "repeat_in_the_plane_A": [[3.169, 0.0, 0.0], [1.5845, 5.0106, 0.0]], "lower_crystal": {"fills_the_heights_below_A": 3.646, "vectors_A": [[3.169, 0.0, 0.0], [-1.5845, 5.0106, 0.0], [-1.5845, 2.0042, 1.0021]], "atoms_A": [["W", 3.483, 3.491, 7.154]]}, "atoms_between_A": [["W", 3.483, 2.488, 4.144], ["W", 1.895, 4.493, 5.151], ["W", 1.894, 1.488, 6.154], ["W", 3.48, 3.478, 7.146], ["W", 0.31, 0.478, 8.143], ["W", 1.887, 2.494, 9.179], ["W", 3.462, 4.484, 10.108], ["W", 3.418, 1.4, 11.103], ["Mg", 2.115, 3.547, 12.385], ["W", 0.819, 1.392, 13.67], ["W", 3.941, 4.47, 14.665], ["W", 2.349, 2.481, 15.59], ["W", 0.757, 0.464, 16.632], ["W", 3.924, 3.465, 17.627], ["W", 2.342, 1.473, 18.616], ["W", 2.341, 4.476, 19.622], ["W", 3.922, 2.469, 20.629], ["W", 2.337, 0.465, 21.627], ["W", 2.337, 3.472, 22.632]], "upper_crystal": {"fills_the_heights_above_A": 23.134, "vectors_A": [[-3.169, 0.0, 0.0], [1.5845, -5.0106, 0.0], [1.5845, -2.0042, 1.0021]], "atoms_A": [["W", 2.337, 4.474, 19.627]]}}, "run_times": ["r²SCAN relaxation between two leads, in our DFT code, 2 runs (33 atoms): 33 to 97 s each on 16 vCPUs (AMD EPYC, Intel Xeon 6975P-C).", "r²SCAN relaxation of a bicrystal and its third vector, in our DFT code, 2 runs (130 atoms): 15 to 16 s each on one H100.", "r²SCAN relaxation between two leads, in our DFT code, 2 runs (66 to 165 atoms): 60 to 391 s each on 32 vCPUs (AMD EPYC).", "r²SCAN transmission in our DFT code (245 atoms): 5,762 s on 32 vCPUs (AMD EPYC).", "PBEsol transmission in our DFT code, 2 runs (98 to 245 atoms): 122 to 381 s each on one H100.", "LAK transmission in our DFT code, in which at least one calculation stopped for want of memory (245 atoms): 766 s on 32 vCPUs (AMD EPYC).", "LAK transmission in our DFT code, 2 runs (98 to 245 atoms): 129 to 567 s each on one H100.", "PBEsol+SOC transmission in our DFT code, 3 runs (49 to 245 atoms): 241 to 2,673 s each on one H100.", "r²SCAN transmission in our DFT code, 2 runs (49 atoms): 1,341 to 1,776 s each on 16 vCPUs (AMD EPYC 9755, Intel Xeon 6975P-C).", "PBEsol transmission in our DFT code, 2 runs (49 atoms): 1,377 to 2,254 s each on 16 vCPUs (Intel Xeon).", "LAK transmission in our DFT code, 2 runs (49 atoms): 1,343 to 2,109 s each on 16 vCPUs (AMD EPYC, AMD EPYC 9755).", "r²SCAN relaxation of a bicrystal and its third vector, in our DFT code, 4 runs (26 to 52 atoms): 27 to 142 s each on 16 vCPUs (AMD EPYC, AMD EPYC 9755).", "r²SCAN transmission in our DFT code (98 atoms): 143 s on one H100.", "PBEsol+SOC transmission in our DFT code (49 atoms): 6,128 s on 32 vCPUs (Intel Xeon)."]}